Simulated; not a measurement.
{"formula": "FePS", "space_group": "P2_1/c", "property": "lattice thermal conductivity", "of": {"temperature_K": 300}, "method": {"name": "the phonons' Boltzmann equation with three-phonon, four-phonon and isotope scattering, and wave-like tunnelling between branches, on forces from r²SCAN", "program": "The DFT code, phono3py 4.13 and FourPhonon 1.3, with our own scripts for the force constants", "known_error": "In our test of r²SCAN near 300 K on 44 crystals that are bonded in three dimensions, it lay typically 13% above single crystals' measured values and 50% above polycrystals', and one in ten was off by a factor of 2."}, "notes": ["The crystal is taken as perfectly ordered, and any mixing of its elements on one kind of site, as in a solid solution, would usually lower the conductivity, and greatly if their masses differ widely.", "The conductivity is a mean over directions, for the perfect lattice as it is at 0 K, whether or not that survives to this temperature.", "The force constants were fitted to the forces in 118 randomly displaced supercells, with Born charges found by perturbation theory with r²SCAN.", "The strongest bonds set the cubic forces' share, which says little of a loosely held atom.", "The carriers' medians are weighted by the heat that each mode carries, and that of the free path needn't be the product of the other two. These medians follow whichever modes still carry the heat, so more scattering can raise them.", "Branches are counted from the lowest at each wavevector.", "The phonons' mesh has 729 wavevectors, and a listed mode's share of the heat is that of all its equivalent wavevectors together. The modes nearest Γ also stand for the longer waves that the mesh misses, so their shares, and those of the lowest frequencies, depend on the mesh.", "The grains' walls are taken to scatter every phonon. The values by axis within one grain have the bulk crystal's tunnelling.", "Wavevectors q are in the reciprocal axes of the conventional cell."], "caution": "The crystal's structure or ground state is in some doubt; see the notes after the results.", "values": {"conductivity_W_per_m_K": 64, "conductivity_by_axis_W_per_m_K": {"a": 62, "b": 64, "c": 66}, "isotopically_pure_conductivity_W_per_m_K": 68, "conductivity_in_100_nm_grains_W_per_m_K": 34, "conductivity_by_axis_within_one_100_nm_grain_W_per_m_K": {"a": 32, "b": 35, "c": 35}, "frequency_below_which_heat_is_carried_in_100_nm_grains_cm-1": {"50%": 201, "90%": 313}, "percent_of_heat_by_the_lowest_three_branches_in_100_nm_grains": 49, "lattice_thermal_diffusivity_mm2_per_s": 25, "isochoric_heat_capacity_MJ_per_m3_K": 2.56, "heat_carriers": {"median_free_path_nm": 77, "median_speed_km_per_s": 4.4, "median_lifetime_ps": 20, "percent_of_heat_capacity_that_carries_half_the_heat": 5.2}, "frequency_below_which_heat_is_carried_cm-1": {"50%": 178, "90%": 289}, "percent_of_heat_by_frequency_cm-1": {"0 to 50": 6, "50 to 100": 16, "100 to 150": 17, "150 to 200": 23, "200 to 250": 18, "250 to 300": 13, "300 to 350": 5, "over 350": 3}, "percent_of_heat_by_branch": {"1": 23, "2": 17, "3": 21, "4": 7, "5": 6, "6": 4, "7 to 36": 22}, "modes_that_carry_the_most_heat": [{"branch": 3, "at": "q = (1/9, 0, −1/9)", "equivalent_wavevectors": 2, "frequency_cm-1": 68, "speed_km_per_s": 8.2, "lifetime_ps": 78, "percent_of_heat": 1.1}, {"branch": 1, "at": "q = (0, 1/9, 0)", "equivalent_wavevectors": 2, "frequency_cm-1": 33, "speed_km_per_s": 4.8, "lifetime_ps": 200, "percent_of_heat": 1.0}, {"branch": 1, "at": "q = (1/9, 0, 0)", "equivalent_wavevectors": 2, "frequency_cm-1": 34, "speed_km_per_s": 4.8, "lifetime_ps": 200, "percent_of_heat": 1.0}, {"branch": 3, "at": "q = (1/9, 1/9, 0)", "equivalent_wavevectors": 4, "frequency_cm-1": 82, "speed_km_per_s": 8.2, "lifetime_ps": 34, "percent_of_heat": 0.8}, {"branch": 3, "at": "q = (1/9, 0, 0)", "equivalent_wavevectors": 2, "frequency_cm-1": 62, "speed_km_per_s": 8.6, "lifetime_ps": 52, "percent_of_heat": 0.8}, {"branch": 1, "at": "q = (0, 0, 1/9)", "equivalent_wavevectors": 2, "frequency_cm-1": 35, "speed_km_per_s": 5.0, "lifetime_ps": 150, "percent_of_heat": 0.8}, {"branch": 3, "at": "q = (1/9, 1/9, −1/9)", "equivalent_wavevectors": 4, "frequency_cm-1": 92, "speed_km_per_s": 8.5, "lifetime_ps": 30, "percent_of_heat": 0.8}, {"branch": 3, "at": "q = (0, 1/9, 1/9)", "equivalent_wavevectors": 4, "frequency_cm-1": 83, "speed_km_per_s": 8.4, "lifetime_ps": 30, "percent_of_heat": 0.8}], "heat_capacity_weighted_anharmonic_linewidth_percent_of_frequency": 0.13, "cubic_forces_at_classical_thermal_displacements_percent_of_harmonic": 11, "four_phonon_percent_of_heat_carrying_phonons_scattering": 5, "tunnelling_percent_of_conductivity": 0}, "structure": {"cell": {"a": 5.5, "b": 5.489, "c": 5.544, "beta": 111.11}, "sites": [["Fe", "4e", 0.2235, 0.0008, 0.2075], ["P", "4e", 0.3524, 0.6264, 0.1266], ["S", "4e", 0.1596, 0.1255, 0.8162]], "relaxed_in": "r²SCAN", "starting_structure": "a calculated one from the Materials Project"}, "ground_state": {"method": "r²SCAN", "program": "dft", "energy_above_hull_meV_per_atom": 37, "magnetic_order": "none"}, "notes_on_the_results": {"notes": ["The conductivity would be 6% higher without four-phonon scattering, and 1% lower in the relaxation-time approximation.", "Our own correction for the longest sound waves, which phono3py's mesh samples poorly, gives 6% of the conductivity.", "By the fitted force constants, the lowest optical mode at Γ is 202 cm⁻¹, moving the atoms mostly along a, with 37% of its kinetic energy on S, 35% on Fe and 28% on P; and the lowest mode of the waves that double the cell, at q = (1/2, 0, 0), is 128 cm⁻¹, moving the atoms mostly along c, with 46% of its kinetic energy on Fe, 33% on S and 21% on P.", "A separate calculation of its harmonic spectrum, by frozen waves, found no imaginary mode at its own wavevectors.", "The remaining notes are on the crystal's structure and ground state.", "The crystal lies 37 meV per atom above another structure of this formula, one from our own calculations in space group P2_1/c too but with its atoms arranged differently.", "At its size, the gap in r²SCAN is typically 20 to 40% too narrow, by our tests, and can be under half the real one."]}, "run_times": {"this_property": ["Drawing of randomly displaced supercells: 2 s on 4 vCPUs (AMD EPYC).", "r²SCAN single point, 110 runs: from 6 s (36 atoms, 18 k-points) to 30 s (60 atoms, 24 k-points) on 16 vCPUs (AMD EPYC), summing to 25 min.", "r²SCAN single point, 12 runs: from 18 s (36 atoms, 9 k-points) to 36 s (48 atoms, 9 k-points) on 4 vCPUs (AMD EPYC), summing to 5.5 min.", "r²SCAN DFPT permittivity and Born charges with their ground state (12 atoms, 150 k-points, further k-points of its own for the field's response): 20 s on 16 vCPUs (AMD EPYC).", "phono3py and FourPhonon, phonon Boltzmann transport with three-phonon scattering and randomly sampled four-phonon processes, after a fit of force constants to given forces (12 atoms, 729 three-phonon q-points): 9.3 min on 16 vCPUs (AMD EPYC).", "Together these used 9.6 vCPU-hours."]}}